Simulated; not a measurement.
{"formula": "Ca2Pt4ZnSi3", "space_group": "P-4m2", "property": "electric field gradients and quadrupole couplings", "method": {"name": "r²SCAN", "program": "dft", "known_error": "These runs use's own PAW data, which differ from the ground state's."}, "notes": ["The gradients are for atoms at rest. Vzz is the tensor's principal value of largest size. A coupling is the size of eQVzz/h, for the isotope's tabulated quadrupole moment Q (Stone, IAEA, INDC(NDS)-0833, 2021). A site's number counts its element's sites in the structure's order.", "Spin–orbit coupling is left out, which can move the gradients at and beside Pt. In our tests it moved some heavy elements' by next to nothing, and Bi's in Bi₂Se₃ by over half."], "caution": "Some of these results are doubtful; see the notes after them.", "structure": {"cell": {"a": 4.222, "c": 9.899}, "sites": [["Ca", "2g", 0, 0.5, 0.2533], ["Pt", "1a", 0, 0, 0], ["Pt", "1b", 0.5, 0.5, 0], ["Pt", "2g", 0, 0.5, 0.6346], ["Zn", "1c", 0.5, 0.5, 0.5], ["Si", "1d", 0, 0, 0.5], ["Si", "2g", 0, 0.5, 0.8723]], "relaxed_in": "r²SCAN", "starting_structure": "a calculated one from the Alexandria database"}, "values": {"sites": {"Ca": {"Vzz_1e21_V_per_m2": 1.09, "asymmetry": 0.33, "isotope": "43Ca", "quadrupole_coupling_size_MHz": 1.08, "highest_NQR_line_MHz": 0.228}, "Pt1": {"Vzz_1e21_V_per_m2": 6.57, "asymmetry": 0.0, "Vzz_axis": "along c"}, "Pt2": {"Vzz_1e21_V_per_m2": 5.85, "asymmetry": 0.0, "Vzz_axis": "along c"}, "Pt3": {"Vzz_1e21_V_per_m2": 21.4, "asymmetry": 0.37, "Vzz_axis": "at right angles to c"}, "Zn": {"Vzz_1e21_V_per_m2": 2.48, "asymmetry": 0.0, "isotope": "67Zn", "quadrupole_coupling_size_MHz": 7.33, "highest_NQR_line_MHz": 2.2}, "Si1": {"Vzz_1e21_V_per_m2": -1.13, "asymmetry": 0.0}, "Si2": {"Vzz_1e21_V_per_m2": -1.72, "asymmetry": 0.2}}}, "ground_state": {"method": "r²SCAN", "program": "dft", "energy_above_hull_meV_per_atom": 0, "magnetic_order": "none"}, "notes_on_the_results": {"notes": ["At Pt1, a coarser mesh of k-points changes the gradient by 8%.", "By Löwdin's projections in the DFT code, Pt1's d orbitals hold 9.01 electrons, and dxy + dx²−y² − (dxz + dyz)/2 − dz² is −0.08, with z along the axis of Vzz; Pt2's d orbitals hold 9.01 electrons, and dxy + dx²−y² − (dxz + dyz)/2 − dz² is −0.06, with z along the axis of Vzz; Pt3's d orbitals hold 9.10 electrons, and dxy + dx²−y² − (dxz + dyz)/2 − dz² is −0.11, with z along the axis of Vzz. These counts move charge from anions to cations, so they compare only between sites with like neighbours, and to about 0.03 electron. A positive imbalance makes Vzz more positive, but uneven p orbitals, which aren't counted, often outweigh it.", "The gradient at Pt1, Pt2 and Pt3 is what is left of large parts that cancel.", "At Ca, Zn, Si1 and Si2, a coarser mesh of k-points may change the gradient by up to a quarter, or by 0.04 × 10²¹ V/m² where it is small.", "We haven't compared a gradient at Pt1, Pt2 and Pt3 with measurement, so the known error doesn't cover it."]}, "run_times": {"this_property": ["r²SCAN single point with electric field gradients (10 atoms, 2,250 k-points): 92 s on 4 vCPUs (Intel Xeon).", "r²SCAN single point with electric field gradients on a coarser k-mesh as a check (10 atoms, 1,024 k-points): 1.7 min on 4 vCPUs (Intel Xeon).", "r²SCAN single point (10 atoms, 486 k-points): 41 s on 4 vCPUs (AMD EPYC).", "Together these used 16 vCPU-minutes."]}}